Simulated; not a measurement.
{"formula": "Mg2MnWO6", "space_group": "P2_1/c", "property": "effective masses", "method": {"name": "r²SCAN+U without spin–orbit coupling or phonons, as the bare bands' conductivity masses, averaged over each edge's carriers at 300 K", "program": "The DFT code and BoltzTraP2 26.3.1"}, "notes": ["A carrier's mass is the harmonic mean over directions.", "The distance to the next band is the least at one k-point, among the states within 0.1 eV of the edge.", "Spin–orbit coupling on its heavy atoms can change the masses markedly.", "The moments are held in their order, which a real crystal may have lost at 300 K. Another order, even of nearly the same energy, can halve or double a heavy mass.", "These masses can depend strongly on the U, and with the same U two codes differed by a quarter in one of our tests. Real carriers in such a crystal may hop as small polarons, which are left out.", "The remaining notes are on the crystal's structure and ground state.", "In our tests on oxides of divalent Mn or Ni, the gap in r²SCAN with a U was mostly too narrow, by up to 1.8 eV.", "r²SCAN+U can choose the wrong magnetic order, or give one to a crystal that really has none."], "caution": "Some of these results are doubtful; see the notes after them.", "values": {"electron_mass_mₑ": 2.0, "electron_masses_by_direction_mₑ": {"at 10° from [10−1]": 1.7, "at 27° from [101]": 1.9, "along b": 2.6}, "electron_density_of_states_mass_mₑ": 2.5, "effective_density_of_conduction_states_at_300_K_per_cm3": 1e+20, "distance_to_the_next_conduction_band_of_its_spin_eV": 0.0, "hole_mass_mₑ": 5.9, "hole_masses_by_direction_mₑ": {"along b": 2.4, "at 11° from c": 18, "at 11° from the normal to the bc plane": 33}, "hole_density_of_states_mass_mₑ": 9.4, "effective_density_of_valence_states_at_300_K_per_cm3": 7.2e+20, "distance_to_the_next_valence_band_of_its_spin_eV": 0.0}, "structure": {"cell": {"a": 5.166, "b": 5.327, "c": 9.33, "beta": 123.5}, "sites": [["Mg", "4e", 0.2251, 0.0409, 0.7254], ["Mn", "2a", 0, 0, 0], ["W", "2d", 0.5, 0, 0.5], ["O", "4e", 0.139, 0.1691, 0.4562], ["O", "4e", 0.2449, 0.7049, 0.4011], ["O", "4e", 0.4073, 0.1011, 0.2762]], "relaxed_in": "r²SCAN+U (U = 1.7 eV on Mn and 3 eV on W)", "starting_structure": "a calculated one from the Materials Project"}, "ground_state": {"method": "r²SCAN+U", "program": "dft", "energy_above_hull_meV_per_atom": 70, "magnetic_order": "antiferromagnetic"}, "notes_on_the_results": {"notes": ["Two bands of one spin meet at the valence top, to within 5 meV.", "The magnetic cell is twice as large as the crystal's primitive cell. That folds the bands, so the next band can be the same one, brought from another wavevector.", "The remaining notes are on the crystal's structure and ground state.", "Another structure of this formula, one from the Materials Project in space group R3, lies 53 meV per atom below the crystal."], "on_the_method": {"known_error": "We have no test on magnets or on bands as narrow as its holes', whose masses depend strongly on the functional and the U, and whose real carriers often hop as small polarons."}}, "run_times": {"this_property": ["r²SCAN+U single point with band energies, 6 runs (40 atoms, 96 k-points, spin-polarised): from 50 s (bands at 1 k-point) to 2.8 min (bands at 277 k-points) on 16 vCPUs, summing to 13 min.", "BoltzTraP2, band interpolation and Boltzmann transport (40 atoms, 20 bands, 533 irreducible k-points): 7 s on 4 vCPUs (AMD EPYC).", "Together these used 3.5 vCPU-hours."]}}